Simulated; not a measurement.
{"formula": "SrSbO2F", "space_group": "P2_1/m", "property": "elastic stiffness", "method": {"name": "r²SCAN, from the stresses under strains of about 1% with the atoms relaxed, at 0 K", "program": "dft", "known_error": "In our tests of r²SCAN on semiconductors and insulators without moments, the bulk modulus was typically 6% from the measured one (167 crystals), and the shear modulus 4%, mostly too high (57)."}, "notes": ["The constants are the independent ones, in Voigt's notation, with x along a and y in the plane of a and b.", "The first three moduli are a polycrystal's, as Hill's means of Reuss's and Voigt's bounds, and they give the sound speeds and the Debye temperature. The hydrostatic bulk modulus is a single crystal's, in the limit of zero pressure. The minimum conductivity is Cahill's estimate of what vibrations alone would carry in the same solid fully disordered, at high temperature, and isn't the crystal's.", "An elastically stable crystal can still have unstable vibrations.", "The values leave out spin–orbit coupling.", "The remaining notes are on the crystal's structure and ground state.", "The gap in r²SCAN is typically 20 to 30% too narrow, by our tests."], "caution": "Some of these results are doubtful; see the notes after them.", "values": {"bulk_modulus_GPa": 36.6, "shear_modulus_GPa": 17.4, "young_modulus_GPa": 45.1, "poisson_ratio": 0.29, "elastically_stable": true, "elastic_constants_GPa": {"C11": 44.5, "C12": 28.2, "C13": 20.9, "C22": 120, "C23": 28.9, "C33": 67.7, "C44": 32.5, "C55": 8.2, "C66": 24.7, "C15": -0.4, "C25": -6.9, "C35": -15.2, "C46": -3.3}, "density_g_per_cm3": 4.58, "hydrostatic_bulk_modulus_GPa": 30.0, "bulk_modulus_bounds_GPa": [30.0, 43.1], "shear_modulus_bounds_GPa": [11.5, 23.3], "universal_anisotropy_index": 5.6, "bulk_over_shear_modulus": 2.1, "young_moduli_along_x_y_z_GPa": [30.6, 96.1, 30.3], "linear_compressibilities_along_x_y_z_per_TPa": [12.5, 3.23, 17.6], "longitudinal_sound_speed_km_per_s": 3.61, "transverse_sound_speed_km_per_s": 1.95, "mean_sound_speed_km_per_s": 2.18, "debye_temperature_K": 243, "minimum_lattice_thermal_conductivity_W_per_m_K": 0.59}, "structure": {"cell": {"a": 6.42, "b": 4.056, "c": 7.772, "beta": 111.01}, "sites": [["Sr", "2e", 0.225, 0.25, 0.4557], ["Sb", "2e", 0.1766, 0.25, 0.9367], ["O", "2e", 0.0152, 0.25, 0.6752], ["O", "2e", 0.9462, 0.25, 0.0657], ["F", "2e", 0.5643, 0.25, 0.3882]], "relaxed_in": "r²SCAN", "starting_structure": "a calculated one from the Alexandria database"}, "ground_state": {"method": "r²SCAN", "program": "dft", "energy_above_hull_meV_per_atom": 59, "magnetic_order": "none"}, "notes_on_the_results": {"notes": ["The crystal is so anisotropic that its polycrystal's moduli are only a rough guide."]}, "run_times": {"this_property": ["r²SCAN relaxation in a fixed cell for the elastic constants, 9 runs (10 atoms, 100 k-points): from 10 s to 14 s (both of those: 5 steps) on 16 vCPUs (AMD EPYC), summing to 1.8 min."]}}